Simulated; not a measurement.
{"formula": "SrAu4Zn6", "space_group": "P-6m2", "property": "relaxed structure and formation energy", "method": {"name": "r²SCAN", "program": "our DFT code", "known_error": "On alloys and other crystals with few anions or none in our tests, it missed measured formation enthalpies by 0.05 eV per atom and volumes by 1.5% on average. Its competing phases and elements may have used any of our builds. Put on one zero, their energies agreed within 0.13 meV per atom in nine of ten, but about one magnetic run in fifty ended in another state."}, "notes": ["A learned potential took the relaxation's first steps, and DFT finished it. No distortion of lower symmetry was looked for, except any that an order of spins or orbitals brings, so the crystal may be unstable against one.", "The values with spin–orbit coupling rest on a further run, with no atom moved. All the others leave it out. In our tests on six compounds, our DFT code and VASP differed by 0.01 eV per atom on average in the coupling's effect on the formation energy.", "The hull is built from a list of measured and predicted phases of these elements, in the same method. Most of those were relaxed by a learned potential and then loosely by DFT, which in a few left the potential's cell as it was.", "In our tests the cohesive energies of 22 transition metals missed by 0.4 eV per atom on average, and a compound carries its elements' errors in proportion.", "The states at the Fermi level are averaged over about 0.1 eV.", "A label such as Au1 counts that element's sites, in the structure's order.", "The formation energy is relative to fcc Sr (ferromagnetic in r²SCAN, unlike the real metal; the moments lower that metal by about 8 meV per Sr atom), fcc Au and hcp Zn.", "Our list of phases has no other structure of this formula, so none was compared."], "values": {"formation_energy_eV_per_atom": -0.375, "energy_above_hull_meV_per_atom": 18, "cohesive_energy_eV_per_atom": 2.59, "band_gap_eV": 0.0, "states_at_fermi_level_per_eV_per_atom": 0.4, "unenhanced_sommerfeld_coefficient_mJ_per_K2_per_mol_of_atoms": 0.93, "density_g_per_cm3": 10.55, "volume_Å3_per_atom": 18.15, "magnetic_order": "none", "formation_energy_with_spin_orbit_eV_per_atom": -0.391, "band_gap_with_spin_orbit_eV": 0.0, "states_at_fermi_level_with_spin_orbit_per_eV_per_atom": 0.37, "dimensions_of_bonding": 3, "is_polar": false, "nearest_neighbours_Å": {"Au–Zn": 2.59, "Sr–Au": 3.31}, "neighbours": {"Sr": "6 Au at 3.31 Å and 12 Zn (6 at 3.40 and 6 at 3.71 Å)", "Au1": "9 Zn (3 at 2.62 and 6 at 2.67 Å)", "Au2": "6 Zn (2 at 2.59 and 4 at 2.71 Å), 2 Au at 2.95 Å and 2 Sr at 3.31 Å", "Zn1": "5 Au (1 at 2.62 and 4 at 2.71 Å), 6 Zn (2 at 2.80 and 4 at 3.13 Å) and 2 Sr at 3.71 Å", "Zn2": "4 Au (2 at 2.59 and 2 at 2.67 Å), 6 Zn (2 at 2.77 and 4 at 3.13 Å) and 2 Sr at 3.40 Å"}, "lowest_mixture_of_other_formulas": [{"formula": "SrAu4Zn9", "space_group": "I4/mcm", "share_of_atoms": 0.685, "formation_energy_eV_per_atom": -0.346, "structure_is_by_analogy": true}, {"formula": "Sr2Au6Zn3", "space_group": "R-3c", "share_of_atoms": 0.231, "formation_energy_eV_per_atom": -0.593, "structure_is_from": "the Materials Project"}, {"formula": "AuZn", "space_group": "P2_13", "share_of_atoms": 0.084, "formation_energy_eV_per_atom": -0.232, "structure_is_by_analogy": true}], "energy_above_that_mixture_meV_per_atom": 18}, "structure": {"cell": {"a": 7.344, "c": 4.273}, "sites": [["Sr", "1a", 0, 0, 0], ["Au", "1c", "1/3", "2/3", 0], ["Au", "3k", 0.8008, 0.1992, 0.5], ["Zn", "3j", 0.5396, 0.4604, 0], ["Zn", "3k", 0.2075, 0.7925, 0.5]], "relaxed_in": "r²SCAN", "before_relaxation": {"source": "a calculated one from the Open Quantum Materials Database", "space_group": "P-6m2", "cell": {"a": 7.496, "c": 4.261}, "sites": [["Sr", "1a", 0, 0, 0], ["Au", "1c", "1/3", "2/3", 0], ["Au", "3k", 0.8019, 0.1981, 0.5], ["Zn", "3j", 0.5381, 0.4619, 0], ["Zn", "3k", 0.2063, 0.7937, 0.5]]}}, "notes_on_the_results": {"notes": ["The AuZn in the mixture lies 10 meV per atom below a measured form, which is in space group Pm-3m (COD 1510322).", "The relaxed crystal is itself among the listed phases, one from OQMD.", "No lower state came from starting with parallel spins."]}, "run_times": {"relaxation_and_ground_state": ["The learned potential PET-MAD, first guess at the structure, which DFT may not use (11 atoms): 13 s on 4 vCPUs (Intel Xeon).", "Our DFT code, r²SCAN single point, 5 runs (11 atoms): from 14 s (200 k-points, light settings) to 27 s (588 k-points) on 4 vCPUs (AMD EPYC), summing to 99 s.", "Our DFT code, r²SCAN relaxation (11 atoms, 225 k-points, 5 steps): 11 s on 16 vCPUs (AMD EPYC).", "Our DFT code, r²SCAN single point with band energies (11 atoms, 243 k-points, bands at 116 k-points): 16 s on 16 vCPUs (AMD EPYC).", "Our DFT code, r²SCAN single point with density of states (11 atoms, 112 k-points, 896-point k-mesh for the density of states): 28 s on 4 vCPUs (AMD EPYC).", "Our DFT code, r²SCAN+SOC single point with density of states (11 atoms, 112 k-points, 896-point k-mesh for the density of states): 33 s on 16 vCPUs (AMD EPYC).", "Together these used 25 vCPU-minutes."]}}